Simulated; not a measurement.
{"formula": "Ag2RhF6", "space_group": "P4_2/mnm", "property": "Bader charges", "method": {"name": "r²SCAN, with Bader's analysis of the density", "program": "our DFT code", "known_error": "In our tests on over 100 crystals, our DFT code's and VASP's mean charges of an element differed by 0.01 e in the median, and by about 0.3 e at most, in perchlorates, where our DFT code's match a calculation with all the electrons."}, "notes": ["A Bader charge is not an oxidation state: in a salt it's usually smaller, and in an alloy it also counts how the atoms share the space.", "Our own script averages the atoms' charges, and gives any maximum of the density on a bond between two like atoms of a non-metal or metalloid to those atoms.", "Electrons between the atoms, as in an electride, count as an atom's unless the density has a maximum there.", "The remaining notes are on the crystal's structure and ground state.", "Without a U, r²SCAN can turn an insulating oxide or halide with moments into a metal.", "r²SCAN can give a metal moments that are too large, or that the real one lacks, and can choose the wrong order."], "caution": "The crystal's structure or ground state is in some doubt; see the notes after the results.", "values": {"mean_charges_e": {"Ag": 0.97, "Rh": 1.86, "F": -0.63}, "mean_basin_volumes_Å3": {"Ag": 18.7, "Rh": 11.3, "F": 14.1}}, "structure": {"cell": {"a": 5.062, "c": 10.425}, "sites": [["Ag", "4e", 0, 0, 0.3369], ["Rh", "2a", 0, 0, 0], ["F", "4f", 0.2708, 0.2708, 0], ["F", "8j", 0.3196, 0.3196, 0.3592]], "relaxed_in": "r²SCAN", "starting_structure": "a calculated one from the Open Quantum Materials Database"}, "ground_state": {"method": "r²SCAN", "program": "our DFT code", "energy_above_hull_meV_per_atom": 0, "magnetic_order": "ferromagnetic"}, "notes_on_the_results": {"notes": ["The remaining notes are on the crystal's structure and ground state.", "The ground state leaves out spin–orbit coupling, which is strong on Rh, and can change or remove the moments, and with them the order and any gap."]}, "run_times": {"this_property": ["Our DFT code, r²SCAN single point with Bader charges (18 atoms, 400 k-points, spin-polarised): 54 s on 16 vCPUs (AMD EPYC)."]}}